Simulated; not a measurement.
{"formula": "NiRh3B2", "space_group": "C2/m", "property": "Bader charges", "method": {"name": "r²SCAN, with Bader's analysis of the density", "program": "our DFT code", "known_error": "In our tests on over 100 crystals, our DFT code's and VASP's mean charges of an element differed by 0.01 e in the median, and by about 0.3 e at most, in perchlorates, where our DFT code's match a calculation with all the electrons."}, "notes": ["Sites are numbered by element in the order of the structure's list, and are given only where an element's atoms differ by 0.05 e or more.", "A Bader charge is not an oxidation state: in a salt it's usually smaller, and in an alloy it also counts how the atoms share the space.", "Our own script averages the atoms' charges, and gives any maximum of the density on a bond between two like atoms of a non-metal or metalloid to those atoms.", "Electrons between the atoms, as in an electride, count as an atom's unless the density has a maximum there."], "values": {"mean_charges_e": {"Ni": 0.18, "Rh": -0.13, "B": 0.11}, "charges_of_unlike_sites_e": {"Rh1": -0.1, "Rh2": -0.14, "Rh3": -0.16}, "mean_basin_volumes_Å3": {"Ni": 10.0, "Rh": 14.8, "B": 6.5}}, "structure": {"cell": {"a": 11.962, "b": 3.265, "c": 7.518, "beta": 112.85}, "sites": [["Ni", "4i", 0.0606, 0, 0.1657], ["Rh", "4i", 0.1681, 0, 0.5316], ["Rh", "4i", 0.3084, 0, 0.9184], ["Rh", "4i", 0.452, 0, 0.3017], ["B", "4i", 0.1223, 0, 0.8856], ["B", "4i", 0.361, 0, 0.6633]], "relaxed_in": "r²SCAN", "starting_structure": "a calculated one from the Alexandria database"}, "ground_state": {"method": "r²SCAN", "program": "our DFT code", "energy_above_hull_meV_per_atom": 13, "magnetic_order": "none"}, "run_times": {"this_property": ["Our DFT code, r²SCAN single point with Bader charges (12 atoms, 756 k-points): 30 s on 16 vCPUs (AMD EPYC)."]}}